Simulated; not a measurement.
{"formula": "PbO", "space_group": "P4/nmm", "property": "self-trapping of a carrier as a small polaron", "of": {"carrier": "hole"}, "method": {"name": "r²SCAN+rVV10 supercell at one k-point, searched from several distortions in PBEsol, with the carrier's self-interaction avoided by taking its energy from an orbital of the distorted, neutral cell and its forces from a run with a twentieth of it, and corrected for the cell's size", "program": "VASP 6.6.1, with our DFT code for the permittivities, and pydefect 0.10.1 for the correction", "known_error": "In 34 cases in oxides and halides, of which only three were free holes, it agreed with measurement on whether a carrier traps itself."}, "notes": ["A starting distortion around a single atom was calculated for O and Pb.", "The values leave out spin–orbit coupling.", "The remaining notes are on the crystal's structure and ground state.", "The gap in r²SCAN+rVV10 is typically 20 to 30% too narrow, by our tests."], "values": {"trapping_energy_eV": 0.0}, "structure": {"origin_choice": 2, "cell": {"a": 3.979, "c": 5.012}, "sites": [["Pb", "2c", 0.25, 0.25, 0.2363], ["O", "2a", 0.75, 0.25, 0]], "relaxed_in": "r²SCAN+rVV10", "starting_structure": "a measured one from the Crystallography Open Database"}, "ground_state": {"method": "r²SCAN+rVV10", "program": "our DFT code", "energy_above_hull_meV_per_atom": 0, "magnetic_order": "none"}, "notes_on_the_results": {"notes": ["The supercell has 48 atoms, and its images lie 10.2 Å apart. In that cell, at one mean-value k-point, away from Γ, VASP relaxed three starting distortions with PBEsol, in which none bound the hole, and then the likeliest that hadn't stayed localised with r²SCAN+rVV10. In r²SCAN+rVV10, at that k-point, the undistorted cell's highest filled orbital is 62% on O and 38% on Pb, counting only what lies within spheres about the atoms.", "No self-trapped hole was found. Held on a pair of O that were 2.81 Å apart, it costs 0.9 eV more than a free one in PBEsol. From the likeliest other starting structure it spread too far to count as localised in both functionals, even when the forces that it exerts on the atoms were artificially increased. So the trapping energy is given as 0. A large polaron, wider than the cell, isn't ruled out."]}, "run_times": {"this_property": ["Our DFT code, r²SCAN single point, 2 runs (4 atoms): 4 s (108 k-points) and 4 s (490 k-points) on 4 vCPUs (Intel Xeon).", "Our DFT code, r²SCAN single point with band energies, 2 runs (4 atoms, 108 k-points): 3 s (bands at 89 k-points) and 4 s (bands at 13 k-points) on 4 vCPUs.", "Our DFT code, r²SCAN DFPT Γ-point phonons, permittivity and Born charges with their ground state (4 atoms, 192 k-points, further k-points of its own for the field's response): 22 s on 4 vCPUs (AMD EPYC).", "pydefect, finite-size charge corrections: 5 s on 4 vCPUs (AMD EPYC)."]}}